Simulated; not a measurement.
{"formula": "BaCu2Te2Se6", "space_group": "P-1", "property": "band gap", "method": {"name": "HSE06, without phonons or spin–orbit coupling, but for the values that name the coupling", "program": "dft", "known_error": "In our tests on 80 compounds of Cu or Ag, HSE06 missed the measured gap by 0.35 eV on average, and was usually too narrow."}, "notes": ["HSE06's band edges were sought on its k-mesh, at points where the ground state's bands lie at or near their edges, and where its own levels pointed to a narrower gap. So a place that symmetry doesn't fix is usually taken from those bands, and is only rough.", "The change that spin–orbit coupling makes to the gap is from HSE06 made self-consistent with it.", "Coordinates of k are in the reciprocal axes of the conventional cell."], "caution": "The crystal's structure or ground state is in some doubt; see the notes after the results.", "structure": {"cell": {"a": 7.314, "b": 6.694, "c": 7.172, "alpha": 69.39, "beta": 76.39, "gamma": 66.38}, "sites": [["Ba", "1a", 0, 0, 0], ["Cu", "2i", 0.4924, 0.1927, 0.6356], ["Te", "2i", -0.0286, 0.3429, 0.3289], ["Se", "2i", 0.2842, 0.6354, 0.3573], ["Se", "2i", 0.2946, 0.3258, 0.9121], ["Se", "2i", 0.3072, 0.9906, 0.5971]], "relaxed_in": "r²SCAN+rVV10", "starting_structure": "a calculated one from the Alexandria database"}, "values": {"band_gap_eV": 0.42, "gap_type": "indirect", "valence_top_at": "near k = (0.35, 0.31, 0.07)", "conduction_bottom_at": "zone-boundary point k = (0, 0, 0.5)", "least_direct_gap_eV": 0.56, "least_direct_gap_at": "near k = (0.35, 0.34, 0.15)", "band_gap_with_spin_orbit_eV": 0.41, "least_direct_gap_with_spin_orbit_eV": 0.57}, "ground_state": {"method": "r²SCAN+rVV10", "program": "dft", "energy_above_hull_meV_per_atom": 97, "band_gap_eV": 0.13, "band_gap_with_spin_orbit_eV": 0.13, "magnetic_order": "none"}, "notes_on_the_results": {"notes": ["The coupling changes the ground state's gap by at most a third, and on average narrows its direct gaps by under a third of the least one, so the bands are taken not to be inverted by it.", "The remaining notes are on the crystal's structure and ground state.", "The crystal's relaxation moved far from the starting structure."]}, "run_times": {"this_property": ["HSE06 single point with band energies, 3 runs (11 atoms, 60 k-points): from 26 s (bands at 14 k-points) to 35 s (bands at 15 k-points) on 32 vCPUs (AMD EPYC), summing to 91 s.", "HSE06 single point with band energies, 6 runs (11 atoms): from 24 s (18 k-points, bands at 14 k-points) to 36 s (36 k-points, bands at 14 k-points) on 16 vCPUs (AMD EPYC), summing to 2.9 min.", "HSE06 single point (11 atoms, 60 k-points): 21 s on 32 vCPUs (AMD EPYC).", "HSE06 single point, 2 runs (11 atoms): 15 s (18 k-points) and 16 s (36 k-points) on 16 vCPUs (AMD EPYC).", "HSE06+SOC single point with band energies, 3 runs (11 atoms, 36 k-points): from 2.4 min (bands at 3 k-points) to 3.1 min (bands at 15 k-points) on 32 vCPUs (AMD EPYC), summing to 8.5 min.", "Together these used 6.4 vCPU-hours."]}}